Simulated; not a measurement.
{"formula": "SrCuS2", "space_group": "P4/nmm", "property": "relaxed structure and formation energy", "method": {"name": "r²SCAN", "program": "dft", "known_error": "On compounds other than oxides and halides in our tests, it missed measured formation enthalpies by 0.06 eV per atom and volumes by 1.6% on average. Its competing phases and elements may have used any of our builds. Put on one zero, their energies agreed within 0.13 meV per atom in nine of ten, but about one magnetic run in fifty ended in another state."}, "notes": ["A learned potential took the relaxation's first steps, and DFT finished it. No distortion of lower symmetry was looked for, except any that an order of spins or orbitals brings, so the crystal may be unstable against one.", "The hull is built from a list of measured and predicted phases of these elements, in the same method. Most of those were relaxed by a learned potential and then loosely by DFT, which in a few left the potential's cell as it was.", "In our tests the cohesive energies of 22 transition metals missed by 0.4 eV per atom on average, and a compound carries its elements' errors in proportion.", "The states at the Fermi level are averaged over about 0.1 eV.", "A label such as S1 counts that element's sites, in the structure's order.", "The formation energy is relative to fcc Sr (ferromagnetic in r²SCAN, unlike the real metal; the moments lower that metal by about 8 meV per Sr atom), fcc Cu and orthorhombic S₈.", "Our list of phases has no other structure of this formula, so none was compared."], "values": {"formation_energy_eV_per_atom": -1.302, "energy_above_hull_meV_per_atom": 77, "cohesive_energy_eV_per_atom": 4.2, "band_gap_eV": 0.0, "states_at_fermi_level_per_eV_per_atom": 0.31, "unenhanced_sommerfeld_coefficient_mJ_per_K2_per_mol_of_atoms": 0.73, "density_g_per_cm3": 4.23, "volume_Å3_per_atom": 21.15, "magnetic_order": "none", "dimensions_of_bonding": 3, "is_polar": false, "nearest_neighbours_Å": {"Cu–S": 2.32, "Sr–S": 2.96}, "neighbours": {"Sr": "9 S (1 at 2.96, 4 at 3.08 and 4 at 3.60 Å)", "Cu": "5 S (1 at 2.32 and 4 at 2.34 Å) [CuS₅ square pyramid]", "S1": "4 Cu at 2.34 Å and 4 Sr at 3.60 Å", "S2": "1 Cu at 2.32 Å and 5 Sr (1 at 2.96 and 4 at 3.08 Å)"}, "shortest_distances_of_other_pairs_Å": {"Cu–Cu": 3.53, "Sr–Cu": 3.65}, "lowest_mixture_of_other_formulas": [{"formula": "SrS", "space_group": "Fm-3m", "share_of_atoms": 0.5, "formation_energy_eV_per_atom": -2.464, "structure_is_from": "the Materials Project"}, {"formula": "CuS", "space_group": "R-3m", "share_of_atoms": 0.5, "formation_energy_eV_per_atom": -0.293, "structure_is_from": "our own calculations"}], "energy_above_that_mixture_meV_per_atom": 77}, "structure": {"origin_choice": 2, "cell": {"a": 4.329, "c": 9.03}, "sites": [["Sr", "2c", 0.25, 0.25, 0.3179], ["Cu", "2c", 0.25, 0.25, 0.9026], ["S", "2a", 0.75, 0.25, 0], ["S", "2c", 0.25, 0.25, 0.6452]], "relaxed_in": "r²SCAN", "before_relaxation": {"source": "a guess, made by putting other elements into another crystal's structure, and relaxing or resizing it with learned potentials", "space_group": "P4/nmm", "origin_choice": 2, "cell": {"a": 4.347, "c": 8.911}, "sites": [["Sr", "2c", 0.25, 0.25, 0.3133], ["Cu", "2c", 0.25, 0.25, 0.9052], ["S", "2a", 0.75, 0.25, 0], ["S", "2c", 0.25, 0.25, 0.6459]]}}, "notes_on_the_results": {"notes": ["Through its 9 S, Sr shares faces with 4 Sr and 5 Cu, edges with 8 Sr, and corners with 4 Sr and 5 Cu. Through its 5 S, Cu shares faces with 5 Sr, edges with 4 Cu, and corners with 5 Sr and 4 Cu (Cu–S–Cu 136°).", "The CuS in the mixture lies 8 meV per atom below a measured form, which is in space group P6_3/mmc (COD 9009723).", "The relaxed crystal is itself among the listed phases, one built by analogy with a form of BaCuS₂.", "No lower state came from starting with parallel or opposed spins."]}, "run_times": {"relaxation_and_ground_state": ["The learned potential PET-MAD, first guess at the structure, which DFT may not use (8 atoms): 19 s on 4 vCPUs (AMD EPYC).", "r²SCAN single point, 10 runs: from 7 s (8 atoms, 196 k-points, light settings) to 22 s (16 atoms, 98 k-points, spin-polarised, light settings) on 4 vCPUs, summing to 2.3 min.", "r²SCAN single point, 2 runs (16 atoms, 96 k-points, spin-polarised, light settings): 5 to 6 s each on 16 vCPUs (AMD EPYC).", "r²SCAN relaxation (8 atoms, 216 k-points, 6 steps): 19 s on 4 vCPUs (Intel Xeon).", "r²SCAN single point with band energies (8 atoms, 294 k-points, bands at 144 k-points): 7 s on 16 vCPUs (Intel Xeon).", "Together these used 16 vCPU-minutes."]}}